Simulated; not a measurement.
{"formula": "PtHg", "space_group": "P4/mmm", "property": "relaxed structure and ground state", "method": {"name": "PBE", "program": "dft", "in_general": "The crystal is relaxed with density functional theory in a plane-wave PAW code, using PBE, a GGA functional, with spin. DFT starts from a learned potential's guess (PET-MAD or PET-OMat) where that lies near the starting structure, and from the starting structure too where the guess goes far. A few collinear magnetic orders are tried wherever a moment survives, and the relaxation keeps the starting symmetry unless such an order lowers it. All this is at 0 K, for perfectly ordered crystals, without zero-point energy, spin–orbit coupling, a Hubbard U or long-range dispersion forces."}, "structure": {"cell": {"a": 3.031, "c": 3.934}, "sites": [["Pt", "1a", 0, 0, 0], ["Hg", "1d", 0.5, 0.5, 0.5]], "relaxed_in": "PBE", "starting_structure": "a measured one from the Crystallography Open Database", "before_relaxation": {"space_group": "P4/mmm", "cell": {"a": 2.971, "c": 3.825}, "sites": [["Pt", "1a", 0, 0, 0], ["Hg", "1d", 0.5, 0.5, 0.5]]}}, "values": {"volume_Å3_per_atom": 18.07, "density_g_per_cm3": 18.18, "formation_energy_eV_per_atom": 0.04, "band_gap_eV": 0.0, "magnetic_order": "none"}, "measured": ["Measured at an unlisted temperature: a = 2.971 Å and c = 3.825 Å (Monatshefte für Chemie 84, 692, 1953; COD 1523215). The relaxed volume is 7.0% larger."], "notes_on_the_results": {"notes": ["Relaxed PtHg: space group P4/mmm, 2 atoms in the primitive cell, 18.07 Å³ per atom, 18.18 g/cm³", "Neighbours: Pt has 8 Hg at 2.91 Å and 4 Pt at 3.03 Å [cuboctahedron]. Hg has 8 Pt at 2.91 Å and 4 Hg at 3.03 Å [cuboctahedron].", "Formation energy: 0.040 eV per atom, from fcc Pt (space group Fm-3m) and bcc Hg (space group Im-3m; PBE puts this form 12 meV per atom lower than α-Hg).", "Magnetism: no moments. No lower state came from starting with parallel spins.", "Band gap (PBE): none, so it is a metal. The density of states at the Fermi level, averaged over about 0.1 eV, is 0.27 per eV per atom."]}, "run_times": {"this_calculation": ["PBE single point, 4 runs (2 atoms): from 3 s (1,400 k-points, light settings) to 5 s (1,400 k-points, spin-polarised, light settings) on 4 vCPUs, summing to 17 s.", "PBE relaxation, 2 runs (2 atoms, 6 steps): 8 s (2,592 k-points) and 11 s (5,632 k-points) on 4 vCPUs (AMD EPYC).", "PBE single point with band energies (2 atoms, 1,134 k-points, bands at 486 k-points): 6 s on 4 vCPUs (Intel Xeon).", "Together these used 2.8 vCPU-minutes."]}}